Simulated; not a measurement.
{"formula": "Mg5Zr", "space_group": "P-1", "property": "plasma frequency and Fermi velocity", "method": {"name": "r²SCAN", "program": "The DFT code and BoltzTraP2 26.3.1", "known_error": "In our tests on 28 metals, its plasma frequencies missed the measured ones by 13% in the median and were mostly too high, most of all in the magnets Fe and FeSn, at 1.7 and 2.6 times the measured."}, "notes": ["BoltzTraP2 interpolated the bands from 2251 irreducible k-points. The sums over the Fermi surface are at 300 K, without spin–orbit coupling. The plasma frequency is Drude's, unscreened. All electrons are taken to have one mean free path λ, which isn't calculated. Correlations that make electrons heavier are left out."], "caution": "The crystal's structure or ground state is in some doubt; see the notes after the results.", "structure": {"cell": {"a": 2.988, "b": 6.13, "c": 7.698, "alpha": 77.6, "beta": 81.03, "gamma": 78.03}, "sites": [["Mg", "1a", 0, 0, 0], ["Mg", "2i", 0.0947, 0.1711, 0.3298], ["Mg", "2i", 0.2982, 0.3255, 0.6681], ["Zr", "1e", 0.5, 0.5, 0]], "relaxed_in": "r²SCAN", "starting_structure": "a calculated one from the Alexandria database"}, "values": {"plasma_frequency_eV": 4.23, "rms_fermi_velocity_1e5_m_per_s": 5.05, "resistivity_times_mean_free_path_1e-16_ohm_m2": 14.9, "lowest_plasma_frequency_eV": 3.62, "highest_plasma_frequency_eV": 4.92, "resistivity_times_mean_free_path_along_best_axis_1e-16_ohm_m2": 11.5, "resistivity_times_mean_free_path_along_worst_axis_1e-16_ohm_m2": 18.2}, "ground_state": {"method": "r²SCAN", "program": "dft", "energy_above_hull_meV_per_atom": 43, "magnetic_order": "none"}, "notes_on_the_results": {"notes": ["The plasma frequency is 4.92 eV at 7° from a, 4.03 at 10° from the normal to the ac plane and 3.62 at 12° from c, with a root mean square of 4.23. On their own k-mesh, these sums have 0.60 states per eV and atom at the Fermi level.", "The resistivity times λ is 11.5 × 10⁻¹⁶ Ω m² at 7° from a, 17.0 at 22° from [01−1] and 18.2 at 8° from [1−1−1], with a harmonic mean of 14.9.", "The remaining notes are on the crystal's structure and ground state.", "Another structure of this formula, one from Alexandria in space group P4/mmm, lies 25 meV per atom below the crystal."]}, "run_times": {"this_property": ["r²SCAN single point with band energies, 5 runs (6 atoms, 392 k-points): from 8 s (bands at 290 k-points) to 29 s (bands at 2,251 k-points) on 16 vCPUs (Intel Xeon), summing to 72 s.", "BoltzTraP2, band interpolation and Boltzmann transport, 3 runs (6 atoms, 5 bands): from 5 s (290 irreducible k-points) to 25 s (2,251 irreducible k-points) on 4 vCPUs (AMD EPYC), summing to 36 s.", "Together these used 22 vCPU-minutes."]}}